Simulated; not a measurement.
{"formula": "C6H4Cl2CuN2S", "space_group": "P2_1/m", "property": "band gap and magnetic moments under pressure", "method": {"name": "r²SCAN+rVV10, from cells of slightly less and more volume with the shape and atoms relaxed, at 0 K", "program": "dft", "known_error": "In our tests of r²SCAN on nine mostly stiff crystals without moments, the gap's dE/d ln V was on average 1.0 eV from the measured one and its dE/dP 7 meV per GPa, though a soft crystal's error per GPa can be many times that, and those tests say nothing of a magnet's slopes."}, "notes": ["Its molecules, chains or layers are only weakly bound to one another, so the modulus, and any slope per GPa, is rough.", "The remaining notes are on the crystal's structure and ground state.", "r²SCAN binds monovalent Cu in halides too weakly against divalent Cu and the metal, by 0.3 to 0.5 eV for each Cu atom in our tests against measurement. So it makes the real CuCl, CuBr and CuI unstable, and halides with less Cu too stable.", "Without a U, the gap in r²SCAN+rVV10 of a compound with moments on an open d shell can be several times too narrow.", "r²SCAN+rVV10 can choose the wrong magnetic order, or give one to a crystal that really has none."], "caution": "Some of these results are doubtful; see the notes after them.", "structure": {"cell": {"a": 3.681, "b": 12.391, "c": 8.694, "beta": 98.87}, "sites": [["Cu", "2a", 0, 0, 0], ["C", "4f", 0.0033, 0.1342, 0.6321], ["C", "4f", 0.0316, 0.692, 0.2315], ["C", "4f", 0.0471, 0.1928, 0.5026], ["N", "4f", 0.0638, 0.6516, 0.0898], ["H", "4f", -0.0015, 0.0471, 0.6329], ["H", "4f", 0.083, 0.1511, 0.3965], ["S", "2e", 0.9037, 0.25, 0.0304], ["Cl", "4f", 0.4642, 0.0607, 0.1831]], "relaxed_in": "r²SCAN+rVV10", "starting_structure": "a measured one from the Crystallography Open Database"}, "values": {"gap_slope_with_pressure_meV_per_GPa": -52.2, "gap_slope_with_log_volume_eV": 0.97, "least_direct_gap_slope_with_log_volume_eV": 0.67, "log_moment_slope_with_log_volume": 0.05, "hydrostatic_bulk_modulus_GPa": 18.7}, "ground_state": {"method": "r²SCAN+rVV10", "program": "dft", "energy_above_hull_meV_per_atom": 264, "band_gap_eV": 1.22, "magnetic_order": "antiferromagnetic"}, "notes_on_the_results": {"notes": ["With 2% less and more volume (steps of 0.02 in ln V), and the shape and atoms relaxed, in the same magnetic order, the pressure changes by +0.41 and −0.34 GPa, which is a bulk modulus of 18.7 GPa. Each 1% of volume changes a by 0.41%, b by 0.10% and c by 0.42%, and the angles too.", "The r²SCAN+rVV10 gap changes by −18 meV when squeezed and by +21 meV when stretched, so dE/d ln V is 0.97 eV and dE/dP is −52.2 meV per GPa.", "The least direct gap changes by −12 meV when squeezed and by +15 meV when stretched, so its dE/d ln V is 0.67 eV and its dE/dP is −36.0 meV per GPa.", "The integral of the spin density's size, which is 0.07 μB per atom, changes by −0.10% when squeezed and by +0.09% when stretched, so d ln m/d ln V is 0.05.", "A slope of under 1 eV in the volume is within the method's error, so even its sign is unsure."]}, "run_times": {"this_property": ["r²SCAN+rVV10 relaxation in a fixed cell, 9 runs (32 atoms, 96 k-points, spin-polarised): from 46 s (2 steps) to 1.7 min (7 steps) on 16 vCPUs (AMD EPYC), summing to 11 min.", "r²SCAN+rVV10 single point with band energies, 3 runs (32 atoms, 96 k-points, bands at 42 k-points, spin-polarised): 30 to 33 s each on 16 vCPUs (AMD EPYC), summing to 93 s.", "Together these used 3.3 vCPU-hours."]}}